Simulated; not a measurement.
{"formula": "Fe3O2F4", "space_group": "C2/m", "property": "Bader charges", "method": {"name": "r²SCAN+U (U = 2.5 eV on Fe), with Bader's analysis of the density", "program": "our DFT code", "known_error": "In our tests on over 100 crystals, our DFT code's and VASP's mean charges of an element differed by 0.01 e in the median, and by about 0.3 e at most, in perchlorates, where our DFT code's match a calculation with all the electrons."}, "notes": ["Sites are numbered by element in the order of the structure's list, and are given only where an element's atoms differ by 0.05 e or more.", "A Bader charge is not an oxidation state: in a salt it's usually smaller, and in an alloy it also counts how the atoms share the space.", "Our own script averages the atoms' charges, and gives any maximum of the density on a bond between two like atoms of a non-metal or metalloid to those atoms.", "The remaining notes are on the crystal's structure and ground state.", "In our tests on five chlorides and bromides, the gap in r²SCAN with a U was up to 1.5 eV too narrow. We have tested no fluoride, whose gap may be several eV too narrow.", "r²SCAN+U can choose the wrong magnetic order, or give one to a crystal that really has none."], "values": {"mean_charges_e": {"Fe": 1.87, "O": -1.22, "F": -0.79}, "charges_of_unlike_sites_e": {"Fe1": 2.04, "Fe2": 2.02, "Fe3": 1.99, "Fe4": 1.58}, "mean_basin_volumes_Å3": {"Fe": 8.3, "O": 13.5, "F": 12.6}}, "structure": {"cell": {"a": 6.453, "b": 6.912, "c": 9.169, "beta": 90.58}, "sites": [["Fe", "2a", 0, 0, 0], ["Fe", "2d", 0, 0.5, 0.5], ["Fe", "4i", 0.0143, 0, 0.6558], ["Fe", "4i", 0.4687, 0, 0.8337], ["O", "4i", 0.175, 0, 0.832], ["O", "4i", 0.2043, 0, 0.496], ["F", "4g", 0, 0.2898, 0], ["F", "4i", 0.2161, 0, 0.1671], ["F", "8j", 0.0038, 0.2966, 0.3405]], "relaxed_in": "r²SCAN+U (U = 2.5 eV on Fe)", "starting_structure": "a calculated one from the Materials Project"}, "ground_state": {"method": "r²SCAN+U", "program": "our DFT code", "energy_above_hull_meV_per_atom": 40, "magnetic_order": "ferrimagnetic"}, "run_times": {"this_property": ["Our DFT code, r²SCAN+U single point with Bader charges (18 atoms, 192 k-points, spin-polarised): 48 s on 16 vCPUs (AMD EPYC)."]}}